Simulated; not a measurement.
{"material": "P-3m1 Ta₂C(0001) on P6₃/mmc Sr(10-10)", "family": "joints between two conductors", "design": {"substrate": "Sr", "film": "Ta2C", "fit": 1}, "method": "One abrupt interface between two stoichiometric slabs in vacuum, at 0 K, with the film strained to the substrate. Indices are on the axes of each space group's standard setting. Each crystal was relaxed beforehand in r²SCAN+rVV10 in VASP. The learned potential PET-MAD ranked its faces and endings, and with D3 chose the arrangement, and but for magnetic metals and some other magnets set the film's thinning and inner displacements and each slab's far face, which DFT holds as they are. r²SCAN+rVV10 in our DFT code (PAW, 480 eV, dipole correction) relaxed up to 6 Å on each side of the interface, and the same atoms of each slab alone, for up to three pairs of endings. The values are those of the pair with the highest work of separation less the cost of its two cuts, which is the potential's less what the bare slabs gain in DFT.", "check_against_measurements": {"summary": "The works were compared with published values for 30 pairs. The 6 pairs of solid elements, whose values rest on estimated surface energies, were 0.27 J/m² off (root mean square), but the 24 of a metal on a carbide, nitride or boride, mostly measured as liquid drops and then raised by 28% (the median by which the solid metals' calculated surface energies exceed their liquids' measured surface tensions), were 1.3 J/m² too high on average, and their differences hardly beat predicting none (1.15 against 1.26 J/m²). The work functions of 41 faces, nearly all of elements, were 0.31 eV off, and 0.11 eV too low on average. Works between other compounds, and the distance, are unchecked. About a fifth of the library was added after this comparison: most of its magnets, ordered alloys and semimetals, every crystal of over 24 atoms, and those with Pr, Nd or a noble gas.", "properties": {"work of separation": {"bar": "missed, with an error in a change of 1.18 J/m², against a bar of 0.45 and 1.44 for predicting no change", "least_change_taken_as_resolved": "1.45 J/m²"}, "contact potential": {"bar": "missed, with an error in a change of 0.41 eV, against a bar of 0.30 and 0.82 for predicting no change", "least_change_taken_as_resolved": "0.45 eV"}}}, "warnings": ["Nothing tests how far the two crystals would react in time, or whether this interface could be grown. Other faces, endings or oxygen contents can give very different values."], "caution": "Some of these results are doubtful; see the notes after them.", "substrate": {"formula": "Sr", "space_group": "P6_3/mmc", "lattice_lengths_A": [4.275, 4.275, 7.102], "face": "(10-10)", "cells_in_the_ending": 1, "outer_planes_before_relaxing": "Sr, Sr at 1.2 Å", "bare_work_function_eV": 2.64}, "film": {"formula": "Ta2C", "space_group": "P-3m1", "lattice_lengths_A": [3.103, 3.103, 4.935], "face": "(0001)", "cells_in_the_ending": 1, "outer_planes_before_relaxing": "Ta, C at 1.3 Å, Ta at 2.5 Å", "on_the_relaxed_bare_face": "each element's outermost atom lies at a depth of 0.0 Å for Ta and 1.2 Å for C", "note": "The lattice lengths are the unstrained crystal's, and the bare levels the strained film's.", "bare_work_function_eV": 5.03}, "fit": "7 cells of Ta₂C(0001) on 2 of Sr(10-10), with [1-540] along [1-21-3], in 60.7 Å² and 79 atoms; the film is strained by +4.2% and −0.1% in the plane and −1.2% along its normal", "values": {"work_of_separation_J_per_m2": 1.96, "shortest_distance_across_A": 3.03, "contact_potential_eV": 2.39}, "standard_errors": {}, "definitions": {"work_of_separation_J_per_m2": "The energy to part the interface into two relaxed slabs, with the film still strained.", "shortest_distance_across_A": "The shortest distance between an atom of the substrate and one of the film.", "contact_potential_eV": "The film's work function less the substrate's, on the bare faces that join."}, "search": ["the learned potential PET-MAD, with D3's dispersion, relaxed 32 placings, and has a work of separation of 2.07 J/m² for this one", "Sr ends, before relaxing and in one cell of its face, in Sr, Sr at 1.2 Å", "Ta₂C ends, before relaxing and in one cell of its face, in Ta, C at 1.3 Å, Ta at 2.5 Å"], "other_endings": [], "bonding": "shortest distance across 3.03 Å (Ta–Sr, the film's atom first); contacts within 1.17 times their covalent radii and 0.7 Å of both atoms' shortest: Ta–Sr 14.8 per nm² at 3.03–4.16 Å", "structure": {"cell_A": [[4.275, 7.102, 0.0], [-4.275, 7.102, 0.0], [0.0, 0.0, 40.32]], "symbols": "Sr Sr Sr Sr Sr Sr Sr Sr Sr Sr Sr Sr Sr Sr Sr Sr Ta C Ta Ta C Ta Ta C Ta Ta C Ta Ta C Ta Ta C Ta Ta C Ta Ta C Ta Ta C Ta Ta C Ta Ta C Ta Ta C Ta Ta C Ta Ta C Ta Ta C Ta Ta C Ta Ta C Ta Ta C Ta Ta C Ta Ta C Ta Ta C Ta", "substrate_atoms": 16, "positions_from_the_learned_potential_A": [[2.14, 5.32, 6.83], [0.0, 1.77, 8.02], [0.0, 12.43, 10.46], [-2.14, 8.88, 11.71], [2.14, 5.33, 14.18], [0.02, 1.74, 15.15], [0.09, 12.01, 18.26], [-2.12, 8.46, 18.62], [-2.14, 5.32, 6.83], [0.0, 8.87, 8.02], [0.0, 5.33, 10.46], [2.14, 8.88, 11.71], [-2.14, 5.33, 14.18], [-0.02, 8.85, 15.14], [0.01, 4.9, 18.23], [2.12, 8.31, 18.5], [1.66, 7.88, 33.49], [2.88, 9.24, 32.27], [3.49, 7.54, 31.06], [1.66, 7.87, 28.65], [2.88, 9.22, 27.42], [3.49, 7.53, 26.2], [1.66, 7.85, 23.77], [2.87, 9.2, 22.55], [3.53, 7.49, 21.38], [-0.17, 12.95, 33.49], [-3.23, 7.21, 32.27], [-2.62, 5.51, 31.06], [-0.17, 12.94, 28.65], [-3.23, 7.19, 27.42], [-2.62, 5.5, 26.2], [-0.18, 12.92, 23.77], [-3.23, 7.16, 22.59], [-2.6, 5.49, 21.36], [1.05, 4.84, 33.49], [2.27, 6.19, 32.27], [-1.4, 11.6, 31.06], [1.05, 4.83, 28.65], [2.27, 6.18, 27.42], [-1.4, 11.59, 26.2], [1.04, 4.81, 23.77], [2.26, 6.16, 22.54], [-1.42, 11.56, 21.35], [-0.78, 9.91, 33.49], [0.43, 11.27, 32.27], [1.05, 9.57, 31.06], [-0.78, 9.9, 28.65], [0.44, 11.25, 27.42], [1.05, 9.56, 26.2], [-0.78, 9.89, 23.79], [0.43, 11.24, 22.55], [1.03, 9.56, 21.38], [0.44, 1.79, 33.49], [1.66, 3.15, 32.27], [-2.01, 8.56, 31.06], [0.44, 1.78, 28.65], [1.66, 3.13, 27.42], [-2.01, 8.55, 26.2], [0.42, 1.77, 23.79], [1.65, 3.13, 22.58], [-1.99, 8.52, 21.51], [-1.39, 6.87, 33.49], [-0.18, 8.22, 32.27], [0.44, 6.53, 31.06], [-1.39, 6.85, 28.65], [-0.17, 8.21, 27.42], [0.44, 6.52, 26.2], [-1.39, 6.82, 23.79], [-0.15, 8.19, 22.58], [0.43, 6.51, 21.35], [-2.0, 3.82, 33.49], [-0.79, 5.18, 32.27], [-0.17, 3.48, 31.06], [-2.0, 3.81, 28.65], [-0.78, 5.16, 27.42], [-0.18, 3.47, 26.2], [-2.01, 3.79, 23.77], [-0.78, 5.14, 22.55], [-0.17, 3.42, 21.37]], "relaxed_positions_A": [[2.14, 5.32, 6.83], [0.0, 1.77, 8.02], [0.0, 12.43, 10.46], [-2.14, 8.88, 11.71], [2.14, 5.33, 14.18], [0.0, 1.76, 15.09], [0.03, 11.97, 18.27], [-2.14, 8.39, 18.47], [-2.14, 5.32, 6.83], [0.0, 8.87, 8.02], [0.0, 5.33, 10.46], [2.14, 8.88, 11.71], [-2.14, 5.33, 14.18], [-0.0, 8.86, 15.09], [0.04, 4.89, 18.24], [2.16, 8.39, 18.47], [1.62, 7.89, 33.56], [2.84, 9.24, 32.33], [3.45, 7.55, 31.13], [1.62, 7.87, 28.71], [2.84, 9.23, 27.48], [3.45, 7.54, 26.26], [1.66, 7.85, 23.82], [2.88, 9.2, 22.61], [3.51, 7.5, 21.4], [-0.21, 12.96, 33.56], [-3.27, 7.21, 32.33], [-2.66, 5.52, 31.13], [-0.21, 12.95, 28.71], [-3.27, 7.2, 27.48], [-2.66, 5.51, 26.26], [-0.18, 12.93, 23.83], [-3.23, 7.17, 22.61], [-2.6, 5.48, 21.4], [1.01, 4.84, 33.56], [2.23, 6.2, 32.33], [-1.44, 11.61, 31.13], [1.01, 4.83, 28.71], [2.23, 6.18, 27.48], [-1.44, 11.59, 26.26], [1.04, 4.81, 23.82], [2.27, 6.16, 22.59], [-1.41, 11.57, 21.4], [-0.82, 9.91, 33.56], [0.39, 11.27, 32.33], [1.01, 9.58, 31.13], [-0.82, 9.9, 28.71], [0.4, 11.26, 27.48], [1.01, 9.57, 26.26], [-0.78, 9.89, 23.84], [0.43, 11.24, 22.61], [1.05, 9.56, 21.4], [0.4, 1.8, 33.56], [1.62, 3.15, 32.33], [-2.05, 8.56, 31.13], [0.4, 1.79, 28.71], [1.62, 3.14, 27.48], [-2.05, 8.55, 26.26], [0.42, 1.77, 23.83], [1.65, 3.13, 22.61], [-1.99, 8.53, 21.49], [-1.43, 6.87, 33.56], [-0.22, 8.23, 32.33], [0.4, 6.53, 31.13], [-1.43, 6.86, 28.71], [-0.21, 8.21, 27.48], [0.4, 6.52, 26.26], [-1.4, 6.83, 23.83], [-0.16, 8.19, 22.61], [0.45, 6.52, 21.38], [-2.05, 3.83, 33.56], [-0.83, 5.18, 32.33], [-0.21, 3.49, 31.13], [-2.04, 3.82, 28.71], [-0.82, 5.17, 27.48], [-0.22, 3.48, 26.26], [-2.01, 3.8, 23.83], [-0.78, 5.15, 22.59], [-0.19, 3.44, 21.4]], "largest_force_eV_per_A": 0.033}, "notes_on_the_results": {"warnings": ["In the joined cell, through much of the slab of Sr, some distances between neighbours have changed by about 0.3 Å beyond any strain, so it may no longer have the structure that is named."]}, "run_times": ["structure search with the learned potential PET-MAD and D3 (79 atoms): 68 s on 16 vCPUs (AMD EPYC).", "r²SCAN+rVV10 relaxation of a slab in our DFT code, 2 runs (63 to 79 atoms): 76 to 94 s each on 16 vCPUs (AMD EPYC, Intel Xeon).", "r²SCAN+rVV10 single point of a slab in our DFT code, 2 runs (63 to 79 atoms): 74 to 245 s each on 16 vCPUs (Intel Xeon).", "r²SCAN+rVV10 relaxation of a slab in our DFT code (16 atoms): 24 s on 16 vCPUs (AMD EPYC).", "r²SCAN+rVV10 single point of a slab in our DFT code (16 atoms): 76 s on 16 vCPUs (Intel Xeon)."]}